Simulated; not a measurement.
{"formula": "RbK2NaCl4", "space_group": "Cmcm", "property": "relaxed structure and formation energy", "method": {"name": "r²SCAN+rVV10", "program": "dft"}, "notes": ["A learned potential took the relaxation's first steps, and DFT finished it. No distortion of lower symmetry was looked for, except any that an order of spins or orbitals brings, so the crystal may be unstable against one.", "The hull is built from a list of measured and predicted phases of these elements, in the same method. Most of those were relaxed by a learned potential and then loosely by DFT, which in a few left the potential's cell as it was.", "A label such as Cl1 counts that element's sites, in the structure's order.", "The formation energy is relative to bcc Rb, bcc K, bcc Na and Cl₂ molecules.", "Our list of phases has no other structure of this formula, so none was compared.", "The gap of a halide in r²SCAN+rVV10 is typically 25 to 35% too narrow, by our tests."], "values": {"formation_energy_eV_per_atom": -2.192, "energy_above_hull_meV_per_atom": 60, "cohesive_energy_eV_per_atom": 3.32, "band_gap_eV": 5.36, "gap_is_direct": true, "least_direct_gap_eV": 5.36, "density_g_per_cm3": 2.21, "volume_Å3_per_atom": 30.87, "magnetic_order": "none", "dimensions_of_bonding": 3, "is_polar": false, "nearest_neighbours_Å": {"Na–Cl": 2.61, "K–Cl": 3.03, "Rb–Cl": 3.36}, "neighbours": {"Rb": "6 Cl (2 at 3.36 and 4 at 3.38 Å) [distorted RbCl₆ trigonal prism]", "K": "6 Cl (3 at 3.03, 2 at 3.16 and 1 at 3.29 Å) [KCl₆ octahedron, angles 84 to 98°]", "Na": "4 Cl (2 at 2.61 and 2 at 2.63 Å) [NaCl₄ tetrahedron, angles 92 to 116°]", "Cl1": "4 K at 3.03 Å", "Cl2": "2 Na at 2.63 Å (116° apart), 2 K at 3.29 Å and 2 Rb at 3.36 Å", "Cl3": "1 Na at 2.61 Å, 3 K (1 at 3.03 and 2 at 3.16 Å) and 2 Rb at 3.38 Å"}, "shortest_distances_of_other_pairs_Å": {"K–Na": 3.76, "Rb–Na": 3.9}, "lowest_mixture_of_other_formulas": [{"formula": "KCl", "space_group": "Fm-3m", "share_of_atoms": 0.5, "formation_energy_eV_per_atom": -2.288, "structure_is_from": "the Materials Project"}, {"formula": "NaCl", "space_group": "Fm-3m", "share_of_atoms": 0.25, "formation_energy_eV_per_atom": -2.147, "structure_is_from": "the Materials Project"}, {"formula": "RbCl", "space_group": "Pm-3m", "share_of_atoms": 0.25, "formation_energy_eV_per_atom": -2.282, "structure_is_from": "the Materials Project"}], "energy_above_that_mixture_meV_per_atom": 60}, "structure": {"cell": {"a": 4.463, "b": 14.819, "c": 14.935}, "sites": [["Rb", "4c", 0, 0.1249, 0.25], ["K", "8f", 0, 0.3698, 0.0471], ["Na", "4c", 0, 0.8619, 0.25], ["Cl", "4a", 0, 0, 0], ["Cl", "4c", 0, 0.4555, 0.25], ["Cl", "8f", 0, 0.2599, 0.6239]], "relaxed_in": "r²SCAN+rVV10", "before_relaxation": {"source": "a calculated one from the Alexandria database", "space_group": "Cmcm", "cell": {"a": 4.509, "b": 15.191, "c": 15.615}, "sites": [["Rb", "4c", 0, 0.1231, 0.25], ["K", "8f", 0, 0.3691, 0.0452], ["Na", "4c", 0, 0.8565, 0.25], ["Cl", "4a", 0, 0, 0], ["Cl", "4c", 0, 0.4516, 0.25], ["Cl", "8f", 0, 0.2613, 0.6247]]}}, "notes_on_the_results": {"notes": ["Through its 4 Cl, Na shares corners with 2 Na (Na–Cl–Na 116°). That count leaves out Rb and K.", "The RbCl in the mixture lies 5 meV per atom below its usual form, which is in space group Fm-3m (COD 9009736).", "No moments survive from a start with parallel spins.", "The band gap is direct, at Γ. The valence bands are as high at the zone-boundary point k = (0, 1, 0), to within 0.01 eV. Here k is in the reciprocal axes of the conventional cell."], "on_the_method": {"known_error": "On compounds with a large volume per atom in our tests, it missed measured formation enthalpies by 0.06 eV per atom and volumes by 1.7% on average. Its competing phases and elements may have used any of our builds. Put on one zero, their energies agreed within 0.13 meV per atom in nine of ten, but about one magnetic run in fifty ended in another state."}}, "run_times": {"relaxation_and_ground_state": ["The learned potential PET-MAD, first guess at the structure, which DFT may not use (16 atoms): 10 s on 4 vCPUs (AMD EPYC).", "r²SCAN+rVV10 single point (16 atoms, 24 k-points, spin-polarised): 41 s on 4 vCPUs (Intel Xeon).", "r²SCAN+rVV10 single point (16 atoms, 80 k-points): 8 s on 16 vCPUs (Intel Xeon).", "r²SCAN+rVV10 relaxation (16 atoms, 24 k-points, 5 steps): 7 s on 16 vCPUs (Intel Xeon).", "r²SCAN+rVV10 single point with band energies, 2 runs (16 atoms, 24 k-points): 12 s (bands at 15 k-points) and 13 s (bands at 44 k-points) on 16 vCPUs (Intel Xeon).", "Together these used 14 vCPU-minutes."]}}